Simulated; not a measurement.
{"formula": "AgHgSBr", "space_group": "Pmma", "property": "electronic permittivity and Born charges", "method": {"name": "HSE06 perturbation theory, with the ions held, on the structure from r²SCAN+rVV10", "program": "dft", "known_error": "In our tests of HSE06 on 19 crystals without moments, the electronic permittivity was typically 2% from the measured one, and at worst 35% too low."}, "notes": ["Those differ slightly, which adds to the error of any difference between the runs, and can by itself fail a check.", "The indices and the reflectance, at normal incidence, hold well below the gap and above the vibrations, and the polarisability is by Clausius and Mossotti's relation. A single permittivity is a mean over directions, and the single index and the reflectance follow from the mean electronic permittivity. The principal indices are listed lowest first, and the birefringence is their spread.", "Tensors have x along a and y in the plane of a and b, and a Born tensor is that of the atom at its site's listed position, with a row for each direction of the field. An element's sites are numbered in the structure's order.", "The structure's stability wasn't tested in HSE06.", "The values leave out spin–orbit coupling.", "The remaining notes are on the crystal's structure and ground state.", "A real form can lie above another if it is made at high pressure or temperature. DFT can also misrank two forms, as r²SCAN puts rutile above anatase, and hcp Co above bcc.", "r²SCAN+rVV10 puts Cu's and Ag's filled d levels too high, so such a compound's gap is typically 0.6 to 1.1 eV too narrow, and can close."], "caution": "Some of these results are doubtful; see the notes after them.", "structure": {"cell": {"a": 9.209, "b": 4.711, "c": 9.61}, "sites": [["Ag", "4i", 0.0864, 0, 0.2898], ["Hg", "2b", 0, 0.5, 0], ["Hg", "2f", 0.25, 0.5, 0.7277], ["S", "4j", -0.008, 0.5, 0.7521], ["Br", "2e", 0.25, 0, 0.0109], ["Br", "2e", 0.25, 0, 0.5259]], "relaxed_in": "r²SCAN+rVV10", "starting_structure": "a measured one from the Crystallography Open Database"}, "values": {"electronic_permittivity": 5.08, "refractive_index": 2.25, "principal_refractive_indices": [2.214, 2.263, 2.281], "birefringence": 0.067, "reflectance_below_the_gap": 0.148, "electronic_polarisability_Å3_per_formula_unit": 14.3, "electronic_permittivity_tensor": [[5.12, 0, 0], [0, 4.9, 0], [0, 0, 5.2]], "born_charges_e": [{"site": "Ag", "mean": 1.2, "tensor": [[1.12, 0, 0.11], [0, 1.03, 0], [0.23, 0, 1.44]]}, {"site": "Hg1", "mean": 1.83, "tensor": [[1.62, 0, -0.47], [0, 1.65, 0], [0.07, 0, 2.21]]}, {"site": "Hg2", "mean": 1.91, "tensor": [[2.35, 0, 0], [0, 1.59, 0], [0, 0, 1.79]]}, {"site": "S", "mean": -1.32, "tensor": [[-1.53, 0, 0.24], [0, -0.97, 0], [0.21, 0, -1.47]]}, {"site": "Br1", "mean": -1.8, "tensor": [[-1.94, 0, 0], [0, -1.96, 0], [0, 0, -1.49]]}, {"site": "Br2", "mean": -1.69, "tensor": [[-1.2, 0, 0], [0, -1.41, 0], [0, 0, -2.45]]}]}, "ground_state": {"method": "r²SCAN+rVV10", "program": "dft", "energy_above_hull_meV_per_atom": 10, "magnetic_order": "none"}, "notes_on_the_results": {"notes": ["The field's k-mesh was a little too coarse. So HSE06's response is corrected by two thirds of the change that r²SCAN shows from that mesh to a converged one, since HSE06's electronic permittivity changed by about that share in our tests. Uncorrected, the mean electronic permittivity is 4.95.", "The remaining notes are on the crystal's structure and ground state.", "The crystal lies 10 meV per atom above another structure of this formula, one from our own calculations in space group Pbam."]}, "run_times": {"this_property": ["HSE06 single point (16 atoms, 12 k-points): 12 s on 16 vCPUs (AMD EPYC).", "HSE06 DFPT permittivity and Born charges with their ground state (16 atoms, 12 k-points): 15 min on 32 vCPUs (Intel Xeon).", "r²SCAN DFPT permittivity and Born charges with their ground state (16 atoms, 12 k-points): 50 s on 16 vCPUs (AMD EPYC).", "r²SCAN DFPT permittivity and Born charges with their ground state (16 atoms, 32 k-points, further k-points of its own for the field's response): 2.5 min on 4 vCPUs (Intel Xeon 6975P-C).", "Together these used 8.6 vCPU-hours."]}}